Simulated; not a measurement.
{"formula": "Cs2GeCl6", "space_group": "Fm-3m", "property": "surface energy and band edges", "of": {"face": "(1 1 1)", "termination": "Cs, with 3 Cl at 0.13 Å beneath it as cut"}, "method": {"name": "r²SCAN+rVV10 on a slab, with HSE06 for the band edges that are marked so", "program": "dft", "known_error": "In our tests on ten faces, ionisation energies were on average 0.4 eV off in HSE06 and 0.8 in r²SCAN, and up to 1.1 and 1.7 too low (MgO), and seven faces' affinities 0.3 and 0.4 eV off on average, and up to 0.9 and 1.2; the surface energy is untested."}, "notes": ["The cut breaks 13.5 Cs–Cl (3.59 Å) bonds per nm², for the two new faces together.", "The slab is bare and stoichiometric. A learned potential (PET-OMat) chose its cut and starting positions, from which r²SCAN+rVV10 relaxed it, with its middle held. A reconstruction may have been missed.", "The remaining notes are on the crystal's structure and ground state.", "The gap of a halide in r²SCAN+rVV10 is typically 25 to 35% too narrow, by our tests."], "values": {"surface_energy_J_per_m2": 0.17, "ionisation_energy_eV": 6.8, "electron_affinity_eV": 4.28, "ionisation_energy_hse06_eV": 7.41, "electron_affinity_hse06_eV": 3.95, "gap_at_face_eV": 2.52, "tensile_surface_stress_averaged_over_directions_N_per_m": 0.1, "outer_atoms_move_out_from_slab_middle_A": {"Cs": -0.06}}, "structure": {"cell": {"a": 10.147}, "sites": [["Cs", "8c", 0.25, 0.25, 0.25], ["Ge", "4a", 0, 0, 0], ["Cl", "24e", 0.2281, 0, 0]], "relaxed_in": "r²SCAN+rVV10", "starting_structure": "a measured one from the Crystallography Open Database", "slab": {"atoms": 36, "thickness_A": 23.4, "surface_cell": {"a": 7.18, "b": 7.18, "gamma": 120.0}}}, "ground_state": {"method": "r²SCAN+rVV10", "program": "dft", "energy_above_hull_meV_per_atom": 0, "magnetic_order": "none"}, "run_times": {"this_property": ["The learned potential PET-OMat, first guess at the structure, which DFT may not use (9 atoms): 13 s on 4 vCPUs (AMD EPYC).", "The learned potential PET-OMat, screening and relaxations of candidate slabs, 3 runs (at most 128 atoms): from 41 s (1 face) to 4.0 min (8 faces) on 16 vCPUs, summing to 5.6 min.", "r²SCAN+rVV10 relaxation in a fixed cell, 6 runs (cell with vacuum): from 17 s (27 atoms, 6 k-points, 4 steps) to 81 s (72 atoms, 3 k-points, 4 steps) on 16 vCPUs (Intel Xeon), summing to 3.8 min.", "r²SCAN+rVV10 single point, 7 runs: from 8 s (9 atoms, 45 k-points) to 42 s (27 atoms, 6 k-points, cell with vacuum) on 4 vCPUs (Intel Xeon), summing to 2.7 min.", "r²SCAN+rVV10 single point, 5 runs (cell with vacuum): from 11 s (36 atoms, 9 k-points) to 86 s (72 atoms, 9 k-points) on 16 vCPUs (Intel Xeon), summing to 2.8 min.", "r²SCAN+rVV10 single point with band energies, 3 runs (cell with vacuum): from 17 s (36 atoms, 9 k-points, bands at 7 k-points) to 1.9 min (72 atoms, 9 k-points, bands at 15 k-points) on 16 vCPUs (Intel Xeon), summing to 3.0 min.", "r²SCAN+rVV10 single point with band energies, 2 runs (9 atoms, bands at 1 k-point): 6 s (3×3×3 k-mesh) and 7 s (4×4×4 k-mesh) on 4 vCPUs (Intel Xeon).", "HSE06 single point (9 atoms, 4×4×4 k-mesh): 8 s on 16 vCPUs (AMD EPYC).", "HSE06 single point, 3 runs (cell with vacuum): from 20 s (27 atoms, 4 k-points) to 1.8 min (45 atoms, 2 k-points) on 16 vCPUs (Intel Xeon), summing to 2.7 min.", "Together these used 5.0 vCPU-hours.", "These runs were for 3 cuts of its faces together."]}}